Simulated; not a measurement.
{"formula": "Y2Ni2In", "space_group": "Cmmm", "property": "surface energy and work function", "of": {"face": "(1 1 0)", "termination": "Y, with Ni at 0.60 Å beneath it as cut"}, "method": {"name": "r²SCAN on a slab", "program": "dft", "known_error": "In our r²SCAN tests, work functions were 0.2 eV too low on average and up to 0.7 (37 faces of 16 crystals), and five elements' mean surface energies within 21% of measurement; compounds' are untested."}, "notes": ["The slab has no spin, so any moment that Ni would take up at the face is left out.", "The surface stress is rough: in our test on one face of a metal, it went from 0.8 to 1.9 N/m with the mesh and the thickness.", "The cut breaks 14.6 Y–In (3.31 Å), 14.6 Y–Ni (2.82 Å) and 3.7 Ni–Ni (2.39 Å) bonds per nm², for the two new faces together.", "The slab is bare and stoichiometric. A learned potential (PET-OMat) chose its cut and starting positions, from which r²SCAN relaxed it. A reconstruction may have been missed, and no other thickness was tried."], "values": {"surface_energy_J_per_m2": 1.49, "work_function_eV": 3.1, "tensile_surface_stress_averaged_over_directions_N_per_m": 1.5, "outer_atoms_move_out_from_slab_middle_A": {"Y": -0.12}}, "structure": {"cell": {"a": 3.856, "b": 14.214, "c": 3.71}, "sites": [["Y", "4i", 0, 0.1372, 0], ["Ni", "4j", 0, 0.2995, 0.5], ["In", "2c", 0.5, 0, 0.5]], "relaxed_in": "r²SCAN", "starting_structure": "a calculated one from the Materials Project", "slab": {"atoms": 20, "thickness_A": 14.9, "surface_cell": {"a": 3.71, "b": 7.36, "gamma": 90.0}}}, "ground_state": {"method": "r²SCAN", "program": "dft", "energy_above_hull_meV_per_atom": 0, "magnetic_order": "none"}, "run_times": {"this_property": ["The learned potential PET-OMat, first guess at the structure, which DFT may not use (5 atoms): 10 s on 4 vCPUs (AMD EPYC).", "The learned potential PET-OMat, screening and relaxations of candidate slabs, 3 runs (at most 112 atoms): from 24 s (1 face) to 79 s (12 faces) on 16 vCPUs (Intel Xeon), summing to 2.2 min.", "r²SCAN relaxation in a fixed cell, 4 runs (cell with vacuum, 5 steps): from 20 s (10 atoms, 100 k-points) to 81 s (40 atoms, 30 k-points) on 16 vCPUs, summing to 3.1 min.", "r²SCAN single point, 4 runs: from 44 s (5 atoms, 2,160 k-points) to 49 s (10 atoms, 225 k-points, cell with vacuum) on 4 vCPUs (AMD EPYC), summing to 3.1 min.", "r²SCAN single point, 4 runs: from 25 s (10 atoms, 1,080 k-points) to 88 s (40 atoms, 60 k-points, cell with vacuum) on 16 vCPUs (AMD EPYC), summing to 3.4 min.", "Together these used 2.5 vCPU-hours.", "These runs were for 4 cuts of its faces together."]}}